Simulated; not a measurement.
{"formula": "Sr3CuZn3", "space_group": "C2/m", "property": "Bader charges", "method": {"name": "r²SCAN, with Bader's analysis of the density", "program": "our DFT code", "known_error": "In our tests on over 100 crystals, our DFT code's and VASP's mean charges of an element differed by 0.01 e in the median, and by about 0.3 e at most, in perchlorates, where our DFT code's match a calculation with all the electrons."}, "notes": ["Sites are numbered by element in the order of the structure's list, and are given only where an element's atoms differ by 0.05 e or more.", "A Bader charge is not an oxidation state: in a salt it's usually smaller, and in an alloy it also counts how the atoms share the space.", "Our own script averages the atoms' charges, and gives any maximum of the density on a bond between two like atoms of a non-metal or metalloid to those atoms.", "Electrons between the atoms, as in an electride, count as an atom's unless the density has a maximum there."], "values": {"mean_charges_e": {"Sr": 1.25, "Cu": -0.83, "Zn": -0.97}, "charges_of_unlike_sites_e": {"Sr1": 1.29, "Sr2": 1.22, "Sr3": 1.24, "Zn1": -0.54, "Zn2": -1.23, "Zn3": -1.15}, "mean_basin_volumes_Å3": {"Sr": 23.2, "Cu": 24.1, "Zn": 32.7}}, "structure": {"cell": {"a": 11.6, "b": 4.492, "c": 15.581, "beta": 109.13}, "sites": [["Sr", "4i", 0.0247, 0, 0.3903], ["Sr", "4i", 0.1075, 0, 0.9203], ["Sr", "4i", 0.2505, 0, 0.2386], ["Cu", "4i", 0.2665, 0, 0.6067], ["Zn", "4i", 0.3182, 0, 0.4602], ["Zn", "4i", 0.4085, 0, 0.9209], ["Zn", "4i", 0.4438, 0, 0.7601]], "relaxed_in": "r²SCAN", "starting_structure": "a calculated one from the Alexandria database"}, "ground_state": {"method": "r²SCAN", "program": "our DFT code", "energy_above_hull_meV_per_atom": 24, "magnetic_order": "none"}, "run_times": {"this_property": ["Our DFT code, r²SCAN single point with Bader charges (14 atoms, 288 k-points): 27 s on 16 vCPUs (AMD EPYC)."]}}